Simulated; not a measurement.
{"formula": "YCu2", "space_group": "Imma", "property": "the elastic constants, and the bulk, shear and Young's moduli", "method": {"name": "small strains, starting from the crystal as relaxed in SCAN", "program": "VASP 6.6.1", "run_in": "SCAN", "as_run": ["VASP strained the relaxed crystal, in SCAN."], "in_general": "The cell is strained slightly along each independent direction, its atoms are relaxed, and the elastic constants are read from the stresses, in the ground state's own method and magnetic order. The moduli are Hill's means for a dense polycrystal at 0 K. They say how a perfect crystal gives at first, and nothing of when it yields or breaks. Our DFT code, VASP or ABINIT gives the forces and stresses, and our own scripts fit the constants to them. Outside our DFT code they also relax the atoms, and they correct VASP's stress for its cutoff."}, "notes": ["VASP strained the relaxed crystal, in SCAN."], "structure": {"cell": {"a": 4.26, "b": 6.869, "c": 7.149}, "sites": [["Y", "4e", 0, 0.25, 0.0438], ["Cu", "8h", 0, 0.0536, 0.6652]], "relaxed_in": "SCAN", "starting_structure": "a measured one from the Crystallography Open Database"}, "values": {"bulk_modulus_in_GPa": 89, "shear_modulus_in_GPa": 19, "Young's_modulus_in_GPa": 54}, "notes_on_the_results": {"notes": ["Elastic constants in GPa (atoms relaxed under strains of about 2%, x along a and y in the plane of a and b): C₁₁ = 139, C₁₂ = 64.6, C₁₃ = 99.5, C₂₂ = 109, C₂₃ = 59.1, C₃₃ = 126, C₄₄ = 15.1, C₅₅ = 27.1, C₆₆ = 11.9.", "A polycrystal, by Hill's mean: bulk modulus 88.9 GPa, shear modulus 19.4 GPa, Young's modulus 54.4 GPa, Poisson's ratio 0.40."]}, "run_times": {"this_calculation": ["The learned potential PET-OMat, finite-difference Hessian to precondition DFT's relaxation, 6 runs (6 atoms): 10 to 11 s each on 4 vCPUs (AMD EPYC), summing to 62 s.", "VASP, SCAN relaxation in a fixed cell for the elastic constants, 6 runs (6 atoms, 16×16×16 k-mesh): from 32 min to 41 min (both of those: 4 steps) on 32 vCPUs, summing to 3.5 h.", "Together these used 113 vCPU-hours."]}}